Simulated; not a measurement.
{"formula": "Sr3In2O6", "space_group": "I4/mmm", "property": "phonon spectrum", "method": {"name": "harmonic phonons by finite displacements in r²SCAN", "program": "Our DFT code for the forces and phonopy 4.13 for the interpolation, with our own scripts for the force constants and sums", "known_error": "In our tests of r²SCAN, 11 of 136 crystals with a measured structure had an imaginary mode, and in 7 crystals whose lowest mode was at 20i to 73i cm⁻¹, VASP's lay within 9 cm⁻¹ of it."}, "notes": ["The force constants are from frozen waves at 4 distinct wavevectors, on a superlattice that is at least 8 Å across.", "The LO–TO splitting is from Born charges and ε∞ found by perturbation theory in our DFT code with r²SCAN.", "The optical frequencies at Γ are without the shift of the longitudinal modes.", "The zone's boundary is listed only where a wave doubles the cell.", "The dispersion's lines are in the reciprocal axes of the conventional cell, and run from Γ up to the wave that doubles the primitive cell. A point with * is interpolated, which is least sure for the lowest branches, and can make a real mode imaginary. At ζ = 0 the longitudinal modes have their shift for that direction. On a superlattice under 10 Å across, a low mode with * can be off by half or more, as one was in our test of HfVGe.", "A negative frequency is an imaginary one.", "Wavevectors q are in the reciprocal axes of the conventional cell.", "The remaining notes are on the crystal's structure and ground state.", "The gap of an oxide of Zn, Cd, In or tetravalent Sn in r²SCAN is often half the real one."], "caution": "Some of these results are doubtful; see the notes after them.", "structure": {"cell": {"a": 4.12, "c": 20.378}, "sites": [["Sr", "2a", 0, 0, 0], ["Sr", "4e", 0, 0, 0.1828], ["In", "4e", 0, 0, 0.3997], ["O", "4e", 0, 0, 0.2984], ["O", "8g", 0, 0.5, 0.0806]], "relaxed_in": "r²SCAN", "starting_structure": "a calculated one from the Open Quantum Materials Database"}, "values": {"has_imaginary_modes": true, "most_imaginary_frequency_cm-1": -108, "most_imaginary_at": "q = (1/2, 1/2, 0)", "highest_frequency_cm-1": 711, "optical_frequencies_at_gamma_cm-1": [-50, -50, 19, 19, 91, 91, 109, 109, 113, 131, 139, 158, 158, 179, 183, 183, 187, 217, 242, 242, 253, 253, 275, 377, 608, 608, 612, 612, 618, 621], "highest_longitudinal_frequency_at_gamma_cm-1": 680, "frequencies_at_zone_boundary_cm-1": {"q = (1/2, 1/2, 0)": [-108, -94, -35, -30, 3, 62, 90, 91, 107, 117, 117, 134, 144, 144, 163, 176, 178, 242, 253, 259, 260, 284, 286, 292, 294, 367, 406, 409, 413, 573, 574, 702, 706], "q = (1/2, 0, 1/2)": [-73, 61, 66, 66, 91, 95, 104, 109, 113, 120, 127, 142, 162, 162, 169, 178, 183, 233, 234, 249, 261, 262, 274, 280, 312, 324, 377, 571, 572, 609, 614, 658, 668], "q = (0, 0, 1)": [-49, -49, 15, 15, 46, 46, 54, 54, 79, 95, 112, 140, 140, 142, 142, 159, 185, 185, 188, 207, 218, 242, 242, 253, 253, 376, 385, 608, 608, 612, 612, 618, 679]}, "dispersion_cm-1": {"(ζ, 0, 0)": {"ζ = 0": [-50, 0, 0, 0, 19, 19, 91, 91, 97, 109, 113, 131, 132, 139, 158, 159, 179, 183, 183, 187, 217, 242, 253, 253, 275, 353, 377, 608, 608, 612, 618, 621, 680], "ζ = 1/2*": [-73, 59, 66, 66, 93, 97, 103, 109, 113, 120, 132, 136, 162, 162, 170, 172, 191, 230, 240, 240, 261, 271, 274, 274, 312, 324, 377, 571, 572, 609, 614, 658, 668], "ζ = 7/12*": [-77, 56, 62, 66, 92, 95, 100, 110, 113, 125, 132, 134, 156, 165, 168, 179, 184, 224, 229, 238, 260, 272, 275, 276, 304, 331, 374, 569, 575, 609, 614, 655, 673], "ζ = 1": [-49, -49, 15, 15, 46, 46, 54, 54, 79, 95, 112, 140, 140, 142, 142, 159, 185, 185, 188, 207, 218, 242, 242, 253, 253, 376, 385, 608, 608, 612, 612, 618, 679]}, "(ζ, ζ, 0)": {"ζ = 0": [-50, 0, 0, 0, 19, 19, 91, 91, 97, 109, 113, 131, 132, 139, 158, 159, 179, 183, 183, 187, 217, 242, 253, 253, 275, 353, 377, 608, 608, 612, 618, 621, 680], "ζ = 1/4*": [-49, 24, 45, 54, 62, 73, 77, 83, 100, 121, 131, 154, 165, 170, 174, 186, 187, 212, 215, 218, 230, 248, 258, 262, 332, 337, 388, 538, 540, 578, 588, 687, 706], "ζ = 1/2": [-108, -94, -35, -30, 3, 62, 90, 91, 107, 117, 117, 134, 144, 144, 163, 176, 178, 242, 253, 259, 260, 284, 286, 292, 294, 367, 406, 409, 413, 573, 574, 702, 706]}, "(0, 0, ζ)": {"ζ = 0": [-50, -50, 0, 0, 0, 19, 19, 91, 91, 109, 109, 113, 131, 158, 158, 172, 183, 183, 187, 191, 217, 242, 242, 253, 253, 377, 385, 608, 608, 612, 612, 618, 679], "ζ = 1/2*": [-49, -49, 13, 13, 27, 27, 45, 74, 74, 113, 120, 124, 124, 153, 153, 163, 184, 184, 187, 201, 217, 243, 243, 253, 253, 377, 385, 608, 608, 612, 612, 618, 679], "ζ = 1": [-49, -49, 15, 15, 46, 46, 54, 54, 79, 95, 112, 140, 140, 142, 142, 159, 185, 185, 188, 207, 218, 242, 242, 253, 253, 376, 385, 608, 608, 612, 612, 618, 679]}}, "density_of_states": {"bin_width_cm-1": 40, "percent_of_modes": [3, 10, 10, 13, 12, 7, 11, 4, 3, 3, 1, 1, 1, 1, 7, 2, 2, 4], "percent_imaginary": 4.6}, "mean_frequency_cm-1": null, "zero_point_energy_meV_per_atom": null, "vibrational_entropy_J_per_K_mol_atoms": null, "isochoric_heat_capacity_J_per_K_mol_atoms": null}, "ground_state": {"method": "r²SCAN", "program": "our DFT code", "energy_above_hull_meV_per_atom": 81, "magnetic_order": "none"}, "notes_on_the_results": {"notes": ["There are imaginary modes at 4 of the 4 wavevectors that were calculated. The lowest calculated mode is 108i cm⁻¹ at q = (1/2, 1/2, 0). It has 78% of its kinetic energy on O and 21% on Sr, and moves the atoms mostly perpendicular to c. O moves furthest. So the crystal would distort at 0 K, unless zero-point motion prevents it. Heat can make such a structure stable, which harmonic phonons can't show.", "The sums over the modes don't count as values, since they need every mode to be real. With every imaginary mode, which is 4.6% of all, taken as a real one of the same size, the sums over the zone give a mean frequency of 249 cm⁻¹, a zero-point energy of 46.3 meV per atom, and at 298 K an entropy of 30.4 and a heat capacity of 21.4 J/(K·mol of atoms)."]}, "run_times": {"this_property": ["Our DFT code, r²SCAN single point (11 atoms, 200 k-points): 15 s on 4 vCPUs (AMD EPYC).", "Our DFT code, r²SCAN single point, 33 runs: from 10 s (11 atoms, 200 k-points) to 26 s (22 atoms, 100 k-points) on 16 vCPUs (AMD EPYC), summing to 11 min.", "Our DFT code, r²SCAN DFPT permittivity and Born charges with their ground state (11 atoms, 100 k-points, further k-points of its own for the field's response): 28 s on 4 vCPUs (Intel Xeon Platinum 8488C).", "phonopy, phonon spectrum and thermal properties from given force constants (11 atoms): 3 s on 4 vCPUs (AMD EPYC).", "phonopy, phonon density of states from given force constants (11 atoms): 2 s on 4 vCPUs (AMD EPYC).", "phonopy, phonon dispersion from given force constants (11 atoms): 1 s on 4 vCPUs (AMD EPYC).", "Together these used 2.9 vCPU-hours."]}}